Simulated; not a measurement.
{"formula": "RbOs2O6", "space_group": "P4_122", "property": "the elastic constants, and the bulk, shear and Young's moduli, in a hybrid", "method": {"name": "small strains in a hybrid, starting from the crystal as relaxed in HSEsol", "program": "dft", "run_in": "HSEsol", "in_general": "The crystal is strained slightly along each independent direction, in the hybrid that relaxed it and its own magnetic order. Each cell's atoms are relaxed on a coarse k-mesh, and r²SCAN's change of stress on a fine one corrects for that, except in a magnetic or correlated insulator, or where a strain nearly closes r²SCAN's gap. The moduli are Hill's means at 0 K. The DFT code relaxes the crystal and each strained cell's atoms, and gives the stresses. Our own scripts combine them and fit the constants."}, "caution": "Some of these results are doubtful; see the notes after them.", "values": {"bulk_modulus_in_GPa": null, "shear_modulus_in_GPa": null, "Young's_modulus_in_GPa": null}, "structure": {"cell": {"a": 7.104, "c": 10.028}, "sites": [["Rb", "4c", 0.2375, 0.2375, 0.375], ["Os", "4a", 0, 0.2472, 0], ["Os", "4b", 0.5, 0.2524, 0], ["O", "4c", 0.5546, 0.5546, 0.375], ["O", "4c", 0.9496, 0.9496, 0.375], ["O", "8d", 0.0675, 0.4359, 0.8737], ["O", "8d", 0.2471, 0.2512, 0.6848]], "relaxed_in": "HSEsol", "starting_structure": "a measured one from the Crystallography Open Database"}, "notes_on_the_results": {"notes": ["There are no reliable elastic constants in HSEsol. A strained cell lies 1.6 meV per atom lower than it would if its stress were linear in the strain, so the stresses give no reliable elastic constants. That can happen where a strain lets an open shell's orbitals or spins settle into another state, or where the crystal is near an instability.", "A linear fit to the stresses all the same gives, in GPa, C₁₁ = 257, C₁₂ = 82.3, C₁₃ = 89.8, C₃₃ = 242, C₄₄ = 93.3, C₆₆ = 75.7 (atoms relaxed under strains of about 1%, x along a and y in the plane of a and b). Hill's mean of those gives a bulk modulus of 142 GPa and a shear modulus of 85.1 GPa. These numbers may be far off, and don't count as results."]}, "run_times": {"this_calculation": ["HSEsol relaxation in a fixed cell for the elastic constants, 5 runs (36 atoms, 18 k-points, spin-polarised): from 19 min (4 steps) to 1.7 h (13 steps) on 32 vCPUs, summing to 5.2 h."]}}